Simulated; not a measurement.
{"formula": "Rb2KYF6", "space_group": "P2_1/c", "property": "Seebeck coefficient against doping and temperature", "of": {"carriers": "holes"}, "method": {"name": "Boltzmann equation at a constant relaxation time, on HSE06's bands with spin–orbit coupling, as our own script fitted them to its levels and r²SCAN's", "program": "The DFT code and BoltzTraP2 26.3.1", "known_error": "In our only tests with gaps over 1 eV in r²SCAN, on three oxides and TiCoSb, whose gaps reach 2.2 eV, it fell short of all 14 measured coefficients, typically by a third. Our checks add no k-points between the lines that a note describes, so a value can occasionally be off by several times what they show, above all where many bands cross near an edge, as in a supercell."}, "notes": ["Each mass is that of one parabolic band with as many holes and the same conductivity or Seebeck coefficient.", "The values without an axis are for grains of all orientations side by side. In so low a symmetry the axes are the conductivity's principal ones, which are found anew at each doping and temperature.", "While one sign of carrier conducts, the coefficient depends on how the relaxation time changes with energy, and not on its length. The second set of values has scattering in proportion to the density of states, which in doped crystals missed measurements by more, nearly always falling short, and sometimes had the wrong sign.", "Doping only moves the Fermi level in the static crystal's bands, which is crude at 10²¹ per cm³. Phonon drag and polarons are left out, and whether the crystal can be so doped or so heated isn't calculated.", "The remaining notes are on the crystal's structure and ground state.", "The gap of a halide in r²SCAN is typically 25 to 35% too narrow, by our tests."], "caution": "Some of these results are doubtful; see the notes after them.", "structure": {"cell": {"a": 6.472, "b": 6.643, "c": 11.202, "beta": 124.93}, "sites": [["Rb", "4e", 0.2349, 0.0454, 0.7482], ["K", "2a", 0, 0, 0], ["Y", "2d", 0.5, 0, 0.5], ["F", "4e", 0.1891, 0.1864, 0.4582], ["F", "4e", 0.2633, 0.7349, 0.4456], ["F", "4e", 0.3643, 0.0376, 0.2735]], "relaxed_in": "r²SCAN", "starting_structure": "a calculated one from the Materials Project"}, "values": {"net_doping_per_cm3": [1e+18, 1e+19, 1e+20, 1e+21], "seebeck_coefficient_microvolt_per_K": {"300 K": [838, 640, 441, 243], "600 K": [914, 715, 517, 320], "900 K": [958, 759, 561, 363]}, "seebeck_coefficient_with_scattering_by_density_of_states_microvolt_per_K": {"300 K": [832, 634, 435, 240], "600 K": [906, 707, 509, 312], "900 K": [952, 754, 556, 358]}, "seebeck_coefficient_by_axis_microvolt_per_K": {"best conducting": {"300 K": [825, 627, 428, 228], "600 K": [893, 695, 496, 299], "900 K": [938, 740, 541, 344]}, "second": {"300 K": [850, 652, 454, 256], "600 K": [933, 735, 536, 339], "900 K": [972, 774, 576, 378]}, "third": {"300 K": [864, 666, 467, 271], "600 K": [937, 739, 540, 343], "900 K": [976, 778, 579, 381]}}, "conductivity_over_relaxation_time_1e18_per_ohm_m_s": {"300 K": [0.00058, 0.0058, 0.057, 0.54], "600 K": [0.00035, 0.0035, 0.035, 0.34], "900 K": [0.00028, 0.0028, 0.028, 0.28]}, "conductivity_over_relaxation_time_by_axis_1e18_per_ohm_m_s": {"best conducting": {"300 K": [0.001, 0.01, 0.1, 0.93], "600 K": [0.00054, 0.0054, 0.054, 0.52], "900 K": [0.00039, 0.0039, 0.039, 0.38]}, "second": {"300 K": [0.0004, 0.004, 0.04, 0.38], "600 K": [0.00028, 0.0028, 0.028, 0.28], "900 K": [0.00024, 0.0024, 0.024, 0.24]}, "third": {"300 K": [0.00032, 0.0032, 0.032, 0.31], "600 K": [0.00024, 0.0024, 0.024, 0.24], "900 K": [0.00021, 0.0021, 0.021, 0.21]}}, "fermi_level_below_the_valence_band_top_eV": {"300 K": [-0.21, -0.15, -0.09, -0.03], "600 K": [-0.47, -0.35, -0.23, -0.11], "900 K": [-0.74, -0.56, -0.38, -0.2]}, "conductivity_mass_in_electron_masses": {"300 K": [49, 49, 49, 52], "600 K": [80, 80, 80, 82], "900 K": [100, 100, 100, 100]}, "seebeck_mass_in_electron_masses": {"300 K": [14, 14, 14, 14], "600 K": [13, 13, 13, 13], "900 K": [12, 12, 12, 12]}, "highest_power_factor_over_relaxation_time_1e10_W_per_m_K2_s": {"300 K": 3.2, "600 K": 3.5, "900 K": 3.7}, "doping_at_that_power_factor_per_cm3": {"300 K": 1e+21, "600 K": 1e+21, "900 K": 1e+21}, "seebeck_coefficient_at_that_power_factor_microvolt_per_K": {"300 K": 243, "600 K": 320, "900 K": 363}, "gap_of_these_bands_eV": 8.63}, "ground_state": {"method": "r²SCAN", "program": "dft", "energy_above_hull_meV_per_atom": 5, "magnetic_order": "none"}, "notes_on_the_results": {"notes": ["The holes are so heavy that they may hop rather than move in bands, which the calculation assumes.", "The bands are r²SCAN's, corrected by a fit to HSE06's own levels at 36 k-points. Near the edges the fit misses a point that is left out of it by about 1 meV, on average.", "The bands have a gap of 8.63 eV, against a gap of 7.34 eV in r²SCAN with spin–orbit coupling.", "Within 0.3 eV of their top, the valence bands have maxima at the zone-boundary point k = (0, 0.5, 0.5) (one valley, shared by 2 bands), at the zone-boundary point k = (0.5, 0, 0) (one valley, 0.04 eV lower), at the zone-boundary point k = (0.5, 0, −0.5) (one valley, 0.07 eV lower), at a point near k = (0.3, 0, −0.03) (2 valleys, 0.09 eV lower) and further off at other points. Here k is in the reciprocal axes of the conventional cell. Valleys with a barrier of under 15 meV between them count as one. Where two bands cross, the interpolation can make the crossing look like a valley.", "The sums count the calculated bands' states within 1.2 eV of the band edges, with BoltzTraP2's limit on the Fermi function's argument (fd._FD_XMAX) set to 60. For the second set, our script finds the mean squared velocity at each energy in bins of 0.005 meV, on up to eight randomly shifted k-meshes.", "BoltzTraP2 interpolated the bands from 394 k-points that symmetry leaves distinct, and misses further points near the edges by about 1 meV. The crystal's lattice planes lie up to 9.2 Å apart, so each k-point near a band edge was put on a line of 12 across the zone, at right angles to those planes. As a check, the sums were repeated with lines of half as many, and with a Fourier series that is smoother from one line to the next, each time with other random shifts. That changes the given tables of Seebeck coefficients and conductivities by 3% or less, with a coefficient's size taken as at least 86 μV/K and at most 500.", "The highest power factor is sought among the dopings of 10¹⁷ to 10²¹ per cm³ that give the coefficient the carriers' own sign, and leave the Fermi level within 0.5 eV of the gap. At 300, 600 and 900 K it is still rising at one of those limits."]}, "run_times": {"this_property": ["r²SCAN+SOC single point with band energies, 4 runs (20 atoms, 24 k-points): from 18 s (bands at 6 k-points) to 54 s (bands at 86 k-points) on 16 vCPUs (AMD EPYC), summing to 2.3 min.", "Gaussian-process model of a hybrid's correction to the bands, 3 runs: 1 to 2 s each on 4 vCPUs (Intel Xeon), summing to 5 s.", "HSE06+SOC single point with band energies, 3 runs (20 atoms, 12 k-points, light settings): from 61 s (bands at 9 k-points) to 81 s (bands at 12 k-points) on 32 vCPUs (AMD EPYC), summing to 3.4 min.", "r²SCAN+SOC single point with band energies, 3 runs (20 atoms, 24 k-points): from 78 s (bands at 92 k-points) to 2.5 min (bands at 91 k-points) on 16 vCPUs (Intel Xeon), summing to 6.0 min.", "BoltzTraP2, band interpolation and Boltzmann transport, 3 runs (20 atoms, 34 bands): from 23 s to 42 s (both of those: 394 irreducible k-points) on 4 vCPUs (AMD EPYC), summing to 94 s.", "BoltzTraP2, band interpolation and search for valleys (20 atoms, 34 bands, 125 irreducible k-points): 4 s on 4 vCPUs (AMD EPYC).", "Together these used 4.1 vCPU-hours."]}}